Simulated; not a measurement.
{"formula": "Cs3UBr2Cl6", "space_group": "C2/m", "property": "effective masses", "method": {"name": "r²SCAN+U without spin–orbit coupling or phonons, as the bare bands' conductivity masses, averaged over each edge's carriers at 300 K", "program": "The DFT code and BoltzTraP2 26.3.1"}, "notes": ["A carrier's mass is the harmonic mean over directions.", "The distance to the next band is the least at one k-point, among the states within 0.1 eV of the edge.", "A density-of-states mass is that of one band with both spins which would hold as many carriers.", "The moments are held in their order, which a real crystal may have lost at 300 K. Another order, even of nearly the same energy, can halve or double a heavy mass.", "Values are capped at 50 mₑ. A heavier mass is only rough, and the interpolation's noise can make it far too light.", "These masses can depend strongly on the U, and with the same U two codes differed by a quarter in one of our tests. Real carriers in such a crystal may hop as small polarons, which are left out.", "In reality an actinide's 5f bands are much changed by spin–orbit coupling and by correlation, which are left out, so the figures for any edge that is made of them are only a rough guide.", "Coordinates of k are in the reciprocal axes of the conventional cell.", "The remaining notes are on the crystal's structure and ground state.", "The ground state's moments on uranium are the spins alone, without the orbital moments that spin–orbit coupling brings. The real moments on uranium, and their order, may be quite different, or they may vanish.", "In our tests on UO₂, CeO₂ and CeF₃, the gap in r²SCAN+U was about 1 to 3 eV too narrow (against the measured gaps in Chen and Kaltsoyannis, J. Phys. Chem. C 126, 11426, 2022; Lukens et al., Chemical Science, 2023; and Itoh et al., Journal of Luminescence, 2009).", "With spin–orbit coupling a gap in r²SCAN+U is usually too narrow, so it needn't be nearer the real one than the gap without.", "r²SCAN+U can choose the wrong magnetic order, or give one to a crystal that really has none."], "caution": "Some of these results are doubtful; see the notes after them.", "structure": {"cell": {"a": 17.936, "b": 9.565, "c": 5.703, "beta": 89.16}, "sites": [["Cs", "2a", 0, 0, 0], ["Cs", "4f", 0.25, 0.25, 0.5], ["U", "2d", 0, 0.5, 0.5], ["Br", "4i", 0.1974, 0, 0.9747], ["Cl", "4i", 0.3863, 0, 0.2462], ["Cl", "8j", 0.0638, 0.3085, 0.2609]], "relaxed_in": "r²SCAN+U (U = 1 eV on uranium)", "starting_structure": "a calculated one from the Alexandria database"}, "values": {"electron_mass_mₑ": "over 50", "electron_masses_by_direction_mₑ": {"at 2° from the normal to the bc plane": "over 50", "along b": "over 50", "at 2° from c": "over 50"}, "electron_density_of_states_mass_mₑ": 15, "effective_density_of_conduction_states_at_300_K_per_cm3": 1.4e+21, "conduction_bottom_at": "zone-boundary point k = (1, 0, 0)", "distance_to_the_next_conduction_band_of_its_spin_eV": 0.0, "distance_to_the_conduction_bottom_of_the_other_spin_eV": 0.45, "hole_mass_mₑ": 30, "hole_masses_by_direction_mₑ": {"along a": 26, "along b": 30, "along c": 35}, "hole_density_of_states_mass_mₑ": 20, "effective_density_of_valence_states_at_300_K_per_cm3": 2.3e+21, "valence_top_at": "Γ", "distance_to_the_next_valence_band_of_its_spin_eV": 0.0, "distance_to_the_valence_top_of_the_other_spin_eV": 0.0}, "ground_state": {"method": "r²SCAN+U", "program": "dft", "energy_above_hull_meV_per_atom": 74, "magnetic_order": "ferromagnetic", "kind_of_order_is_decided_in_this_method": false}, "notes_on_the_results": {"notes": ["Electrons, whose edge lies at the zone-boundary point k = (1, 0, 0): 64 mₑ at 2° from the normal to the bc plane, 65 along b and 91 at 2° from c, with a harmonic mean of 71. Their density-of-states mass, that of one band with both spins which would hold as many carriers as all their valleys do, is 14.5 mₑ. At the edge's own wavevector, the next band of its spin lies 0.06 eV higher. Among the states within 0.1 eV of the edge, that vertical distance falls to zero. The other spin's edge lies about 0.45 eV higher.", "HSE06 puts the conduction bottom at zone-boundary point k = (0, 0, 0.5), so the electrons' masses may differ from these.", "The gap of these bands, 1.10 eV, is well under HSE06's, 2.02, so their edges may be other states than the real ones, or have other shapes.", "The remaining notes are on the crystal's structure and ground state.", "The magnetic order is undecided, since the lowest states are too close to rank with confidence."], "on_the_method": {"known_error": "We have no test on magnets or on bands as narrow as its electrons' and holes', whose masses depend strongly on the functional and the U, and whose real carriers often hop as small polarons."}}, "run_times": {"this_property": ["r²SCAN+U single point with band energies, 6 runs (12 atoms, 96 k-points, spin-polarised): from 43 s (bands at 1 k-point) to 3.7 min (bands at 320 k-points) on 16 vCPUs (Intel Xeon), summing to 11 min.", "BoltzTraP2, band interpolation and Boltzmann transport (12 atoms, 21 bands, 317 irreducible k-points): 8 s on 4 vCPUs (AMD EPYC).", "Together these used 2.9 vCPU-hours."]}}